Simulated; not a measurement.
{"formula": "HgCr5Se8", "space_group": "C2/m", "property": "Bader charges", "method": {"name": "r²SCAN, with Bader's analysis of the density", "program": "our DFT code", "known_error": "In our tests on over 100 crystals, our DFT code's and VASP's mean charges of an element differed by 0.01 e in the median, and by about 0.3 e at most, in perchlorates, where our DFT code's match a calculation with all the electrons."}, "notes": ["Sites are numbered by element in the order of the structure's list, and are given only where an element's atoms differ by 0.05 e or more.", "A Bader charge is not an oxidation state: in a salt it's usually smaller, and in an alloy it also counts how the atoms share the space.", "Our own script averages the atoms' charges, and gives any maximum of the density on a bond between two like atoms of a non-metal or metalloid to those atoms.", "Electrons between the atoms, as in an electride, count as an atom's unless the density has a maximum there.", "The values leave out spin–orbit coupling.", "The remaining notes are on the crystal's structure and ground state.", "Without a U, r²SCAN can turn an insulating sulfide or selenide with moments into a metal, as r²SCAN did GaV₄S₈ in our tests, though most such metals had no gap in HSE06 either.", "r²SCAN can give a metal moments that are too large, or that the real one lacks, and can choose the wrong order.", "r²SCAN's large moments on Cr made several metals' volumes over 5% too large in our tests."], "values": {"mean_charges_e": {"Hg": 0.1, "Cr": 1.23, "Se": -0.78}, "charges_of_unlike_sites_e": {"Se1": -0.81, "Se2": -0.92, "Se3": -0.7, "Se4": -0.69}, "mean_basin_volumes_Å3": {"Hg": 33.6, "Cr": 10.7, "Se": 26.8}}, "structure": {"cell": {"a": 18.93, "b": 3.631, "c": 9.044, "beta": 104.45}, "sites": [["Hg", "2a", 0, 0, 0], ["Cr", "2d", 0, 0.5, 0.5], ["Cr", "4i", 0.157, 0, 0.476], ["Cr", "4i", 0.2046, 0, 0.839], ["Se", "4i", 0.0751, 0, 0.6557], ["Se", "4i", 0.2619, 0, 0.3432], ["Se", "4i", 0.3296, 0, 0.0062], ["Se", "4i", 0.4141, 0, 0.6754]], "relaxed_in": "r²SCAN", "starting_structure": "a calculated one from the Alexandria database"}, "ground_state": {"method": "r²SCAN", "program": "our DFT code", "energy_above_hull_meV_per_atom": 40, "magnetic_order": "ferromagnetic"}, "notes_on_the_results": {"notes": ["The remaining notes are on the crystal's structure and ground state.", "The ground state's Fermi level lies about 0.4 eV below a gap of about 0.3 eV, with 1 hole between them for every 14 atoms."]}, "run_times": {"this_property": ["Our DFT code, r²SCAN single point with Bader charges (14 atoms, 432 k-points, spin-polarised): 1.8 min on 16 vCPUs (Intel Xeon)."]}}